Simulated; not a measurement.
{"fragment": "SiI3", "formula": "SiI3", "face": "hexagonal MoSi₂(10-11)", "about": "Part of a network of reactions for the thermal atomic layer deposition of MoSi2 on itself. The slab was cut from the crystal at rev-vdW-DF2's lattice (a = 4.612, c = 6.600 Å), and is 6.8 Å thick, with its lowest 45% of atoms held and Si outermost. In rev-vdW-DF2 it had the lowest surface energy, by only 0.7%, of 24 endings of 6 low-index faces that aren't polar, each in its smallest cell, at chemical potentials midway between those of the film's equilibria with its two neighbouring solids. In rev-vdW-DF2's tests of this slab with Cl, CO and an adatom, a finer k-mesh than the energies' moved an energy of adsorption by up to 0.02 eV (1.5%), a wider cell (where the site was the same) by 0.02 eV (1.3%), and more held layers by 0.03 eV (2.0%), where the percentages are of those energies' mean size. The solid MoSi2 of a cycle's reactions is the usual form, against which this one's static energy is +0.028 eV an atom in rev-vdW-DF2. The film is taken to be this form of the crystal, though it may grow in another, or be amorphous.", "method": "Plane-wave PAW DFT. rev-vdW-DF2 made the structures and vibrations, from starts that learned potentials proposed, and r²SCAN+rVV10, optB88-vdW and RPBE are single points on those structures. optB88-vdW is close kin to rev-vdW-DF2, so their agreement shows little, and RPBE has no dispersion, so it binds large fragments too weakly. A star marks what is adsorbed. Each fragment is alone in its cell on a clean face, where a film that grows is crowded and rough. Energies are electronic, with no zero-point energy unless they say so. The slab is Mo18Si42, with its lowest 27 atoms held, in a cell of 1.07 nm² by 22.5 Å, with a dipole correction. Its k-mesh is 2×2 shifted for structures and 3×3 for energies, which are extrapolated from a Gaussian smearing of 0.2 eV. Each energy had a search for lower electronic states. rev-vdW-DF2's also tested for a magnet, and the other methods have spin only where it found one. Free molecules and solids were relaxed in rev-vdW-DF2 too, in cells and meshes of their own, and each method has one cutoff for them and the slab. Atoms count as bonded within 1.22 times the sum of their covalent radii plus 0.1 Å, and hollows of different stacking aren't told apart. Wavenumbers are with the slab held still, so by the reduced mass the stretch of a bond to one of its atoms is too low, by up to about half where that atom is much the lighter.", "search": "The learned potential PET-MAD relaxed 112 starts, which were made by docking it at random sites. It then tried 64 changes to the lowest. Another learned potential relaxed 144 more starts. DFT relaxed 5 of the proposed structures. Its state came from none of those searches' starts, but from a second search or a saddle's descent.", "known_errors": ["Against 9 binding energies of H, O and small molecules on Ru, Rh and Ir, derived from measurements, the mean absolute error was 0.33 eV (29% of the mean size) in rev-vdW-DF2, 0.49 (43%) in r²SCAN+rVV10, 0.33 (29%) in optB88-vdW and 0.29 (25%) in RPBE. In rev-vdW-DF2, all of them were too strong. RPBE's error is mostly that of NH₃ and two alkanes, which it binds too weakly or not at all. In rev-vdW-DF2, 7 differences between them of over 0.2 eV (0.61 on average) were 25% off, and 100% had the right sign. So rev-vdW-DF2 missed our pass mark (0.2 eV and 25%, with differences under 50% off and 85% right in sign). Trends between faces are barely tested. No measured case had a halogen, a precursor or a large ligand, or was on Mo or a compound.", "A random 75 early fragments were searched again, about three times as hard and from another seed. In rev-vdW-DF2 that found a state over 0.1 eV lower (3% of a mean formation energy) in 6 of them, by at most 0.8 eV. The larger ones among them had had about 50 to 65 starts on PET-MAD, where later ones have 112."], "first_starts_that_became_something_else_on_PET-MAD": {"SiI2* + I*": 25, "SiI* + 2 I*": 14}, "formation_energy_eV": {"reaction": "3 HI(g) + SiH4(g) → SiI3* + 3.5 H2(g)", "rev-vdW-DF2": -3.62, "r²SCAN+rVV10": -3.7, "optB88-vdW": -3.57, "RPBE": -1.87, "range": "1.83 eV, 57% of their mean size (0.13 eV without RPBE)", "signs": "agree"}, "in_rev-vdW-DF2": {"bonded": "Si to 1 Mo and 2 Si; I to 1 Si; I to 1 Mo and 1 Si", "bonds_to_the_slab_Å": {"Si2–Si(s)": [2.43, 2.9], "Si2–Mo(s)": [2.52], "I3–Si(s)": [2.95], "I4–Si(s)": [2.62], "I4–Mo(s)": [2.91]}, "own_bonds_Å": {"I1–Si2": 2.52, "Si2–I3": 2.68, "Si2–I4": 3.09}, "bader_charge_e": -0.45, "bader_charges_e": {"I1": -0.39, "Si2": 0.59, "I3": -0.32, "I4": -0.33}, "work_function_eV": {"clean": 5.07, "with_it": 4.76}, "d_band_centre_of_the_bonded_atoms_when_clean_eV": -0.19, "largest_move_of_a_slab_atom_Å": 0.9, "wavenumbers_cm-1": "27 35 55 57 71 77 85 93 123 155 240 355", "poses_and_their_eV_above_it_on_the_structures_mesh": [["Si to 1 Mo and 2 Si; I to 1 Si; I to 1 Mo and 1 Si", 0.0], ["Si to 1 Si; I to 1 Mo and 1 Si", 0.16], ["Si to 1 Si; I to 1 Mo and 1 Si", 0.42], ["Si to 1 Si", 0.48], ["Si to 1 Si", 0.54]], "structure_Å": "I1 0.00 0.00 2.88; Si2 0.69 1.55 1.02; I3 1.89 3.55 2.34; I4 -1.60 3.57 1.49; Mo(s) 0.62 1.43 -1.50; Si(s) 1.63 3.77 -0.58; Si(s) 2.90 1.11 0.10; Mo(s) -0.80 4.35 -1.19; Si(s) -3.72 2.72 0.20"}, "notes_on_the_results": {"doubts": ["It moves an atom of the slab by 0.9 Å, so it doesn't simply lie on the face as that was cut."]}, "run_times": ["a search for a fragment's poses with the learned potential PET-MAD (64 atoms): 623 s on 16 vCPUs (Intel Xeon).", "relaxations with a learned potential, and not DFT (64 atoms): 13 s on one shared H100.", "rev-vdW-DF2 relaxation of a slab, 6 runs (60 to 64 atoms): 35 to 90 s each on 16 vCPUs (AMD EPYC, Intel Xeon).", "rev-vdW-DF2 single point on a slab, with a search for lower electronic states, 3 runs (60 to 64 atoms): 17 to 304 s each on 16 vCPUs (AMD EPYC, Intel Xeon).", "r²SCAN+rVV10 single point on a slab, with a search for lower electronic states, 2 runs (60 to 64 atoms): 61 to 64 s each on 16 vCPUs (AMD EPYC).", "optB88-vdW single point on a slab, with a search for lower electronic states, 2 runs (60 to 64 atoms): 24 to 101 s each on 16 vCPUs (AMD EPYC, Intel Xeon).", "RPBE single point on a slab, with a search for lower electronic states, 2 runs (60 to 64 atoms): 34 to 39 s each on 16 vCPUs (Intel Xeon).", "rev-vdW-DF2 force constants of an adsorbate by finite differences in the DFT code (64 atoms): 232 s on 16 vCPUs (AMD EPYC)."]}